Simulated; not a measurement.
{"formula": "LaPt2Al5", "space_group": "Immm", "property": "Bader charges", "method": {"name": "r²SCAN, with Bader's analysis of the density", "program": "our DFT code", "known_error": "In our tests on over 100 crystals, our DFT code's and VASP's mean charges of an element differed by 0.01 e in the median, and by about 0.3 e at most, in perchlorates, where our DFT code's match a calculation with all the electrons."}, "notes": ["Sites are numbered by element in the order of the structure's list, and are given only where an element's atoms differ by 0.05 e or more.", "A Bader charge is not an oxidation state: in a salt it's usually smaller, and in an alloy it also counts how the atoms share the space.", "Our own script averages the atoms' charges, and gives any maximum of the density on a bond between two like atoms of a non-metal or metalloid to those atoms.", "Electrons between the atoms, as in an electride, count as an atom's unless the density has a maximum there.", "The values leave out spin–orbit coupling."], "values": {"mean_charges_e": {"La": 1.56, "Pt": -4.29, "Al": 1.4}, "charges_of_unlike_sites_e": {"Al1": 1.51, "Al2": 1.37}, "mean_basin_volumes_Å3": {"La": 22.7, "Pt": 37.5, "Al": 10.4}}, "structure": {"cell": {"a": 4.136, "b": 7.255, "c": 9.962}, "sites": [["La", "2a", 0, 0, 0], ["Pt", "4j", 0.5, 0, 0.2608], ["Al", "2d", 0.5, 0, 0.5], ["Al", "8l", 0, 0.1887, 0.3459]], "relaxed_in": "r²SCAN", "starting_structure": "a calculated one, made by putting other elements into a structure from the Materials Project or the Crystallography Open Database and relaxing it with the learned potential PET-OMat"}, "ground_state": {"method": "r²SCAN", "program": "our DFT code", "energy_above_hull_meV_per_atom": 12, "magnetic_order": "none"}, "run_times": {"this_property": ["Our DFT code, r²SCAN single point with Bader charges (8 atoms, 576 k-points): 25 s on 4 vCPUs (AMD EPYC)."]}}